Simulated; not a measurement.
{"formula": "OsGe2", "space_group": "C2/m", "property": "Mössbauer parameters", "of": {"nucleus": "189Os"}, "method": {"name": "r²SCAN", "program": "dft", "known_error": "These runs use's own PAW data, which differ from the ground state's."}, "notes": ["The parameters are for atoms at rest. Velocities are for the γ ray of 36.2 keV. The coupling is eQVzz, for the ground level's tabulated quadrupole moment Q of +860 mb (Stone, IAEA, INDC(NDS)-0833, 2021).", "The isomer shift is against a source of ¹⁸⁹Ir, from the density at the nucleus by a straight line that is fitted to the measured shifts of 5 sites. So few sites, none of them in an alloy, make the known error itself unsure, and three of them are complex ions, which we calculated in salts of our own choice. We haven't compared this nucleus's calculated couplings with measured ones.", "Spin–orbit coupling is left out, which can move the gradients at and beside Os. In our tests it moved some heavy elements' by next to nothing, and Bi's in Bi₂Se₃ by over half."], "caution": "The crystal's structure or ground state is in some doubt; see the notes after the results.", "values": {"sites": {"Os": {"isomer_shift_mm_per_s": 0.74, "quadrupole_coupling_mm_per_s": 16.23, "Vzz_1e21_V_per_m2": 22.8, "asymmetry": 0.67, "Vzz_axis": "along b"}}}, "structure": {"cell": {"a": 8.995, "b": 3.112, "c": 7.711, "beta": 119.2}, "sites": [["Os", "4i", 0.1545, 0, 0.2012], ["Ge", "4i", 0.144, 0, 0.5321], ["Ge", "4i", 0.3987, 0, 0.1085]], "relaxed_in": "r²SCAN", "starting_structure": "a calculated one from the Materials Project"}, "ground_state": {"method": "r²SCAN", "program": "dft", "energy_above_hull_meV_per_atom": 0, "magnetic_order": "none"}, "notes_on_the_results": {"notes": ["By Löwdin's projections in the DFT code, Os's d orbitals hold 7.15 electrons, and dxy + dx²−y² − (dxz + dyz)/2 − dz² is +0.14, with z along the axis of Vzz. These counts move charge from anions to cations, so they compare only between sites with like neighbours, and to about 0.03 electron. A positive imbalance makes Vzz more positive, but uneven p orbitals, which aren't counted, often outweigh it.", "The remaining notes are on the crystal's structure and ground state.", "The ground state's bands, in r²SCAN, touch or overlap only slightly, and that functional can close a real gap."]}, "run_times": {"this_property": ["r²SCAN single point with electric field gradients (6 atoms, 4,320 k-points): 43 s on 16 vCPUs (Intel Xeon).", "r²SCAN single point with electric field gradients on a coarser k-mesh as a check (6 atoms, 1,920 k-points): 22 s on 4 vCPUs (AMD EPYC).", "r²SCAN single point (6 atoms, 1,080 k-points): 34 s on 4 vCPUs (AMD EPYC).", "Together these used 15 vCPU-minutes."]}}